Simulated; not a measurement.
{"formula": "La6P5F", "space_group": "C2/m", "property": "band gap", "method": {"name": "HSE06, without phonons or spin–orbit coupling", "program": "dft", "known_error": "In our tests HSE06 closed several narrow gaps, of up to 0.3 eV, and an optical one of 0.75 eV. A zero can also be false where the real crystal has a lower symmetry."}, "notes": ["The calculation keeps the crystal's symmetry, so it could miss a gap that needs orbitals or charges to order, or atoms to pair."], "values": {"band_gap_eV": 0.0}, "structure": {"cell": {"a": 7.28, "b": 12.608, "c": 7.281, "beta": 109.53}, "sites": [["La", "4i", 0.2482, 0, 0.7528], ["La", "8j", 0.2491, 0.1675, 0.2496], ["P", "2a", 0, 0, 0], ["P", "4g", 0, 0.3319, 0], ["P", "4h", 0, 0.1665, 0.5], ["F", "2d", 0, 0.5, 0.5]], "relaxed_in": "r²SCAN+rVV10", "starting_structure": "a calculated one from the Alexandria database"}, "ground_state": {"method": "r²SCAN+rVV10", "program": "dft", "energy_above_hull_meV_per_atom": 6, "band_gap_eV": 0.0, "magnetic_order": "none"}, "run_times": {"this_property": ["HSE06 single point with band energies (12 atoms, 60 k-points, bands at 8 k-points): 8.6 min on 16 vCPUs (AMD EPYC)."]}}